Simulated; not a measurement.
{"material": "amorphous SiO₂/largely crystalline HfO₂ with an oxide layer of 75% Po and 25% In", "family": "dipole layers between amorphous silica and largely crystalline hafnia", "design": {"dopant": "Po", "codopant": "In", "share": 25}, "added_cations_1e14_per_cm2": {"In": 1.81, "Po": 5.44}, "method": "Learned potentials made this structure. NEP89 quenched the two films, and PET-MAD relaxed them, and then, with every mass set to 25 u, melted the middle of the stack at 5000 K, held it at 3200 K for 4.5 ps, cooled it to 1400 K in 9 ps and then to 100 K, and relaxed it. r²SCAN at 500 eV (PAW, Γ point, dipole correction) then relaxed it for up to 12 steps, towards 0.12 eV/Å. Atoms tagged 0 stayed where the potentials put them, and those tagged 2 moved as one body. The undoped stacks' and crystalline oxides' values were calculated beforehand in the DFT code, with the same PAW files. A threshold shift is the vacuum step of a blank, which is the same stack with a layer of HfO₂, less this stack's.", "check_against_measurements": "This method missed its check: for six elements, differences between mean shifts were 0.32 V off, where 0.25 was allowed and predicting no change gives 0.44. That supports a large change's direction, and not its size. The other quantities are unchecked. No measured shift was compared for In. No measured shift was compared for Po.", "limits": "There is no silicon channel, gate metal or fixed charge, and the layer was put at the interface by hand. The potentials have no explicit long-range electrostatics. PET-MAD's energies favour large dipoles more than r²SCAN's do, so it probably exaggerates differences between layers. The slab's free faces can set its gap. The melt's height is fixed by an assumed volume for each oxide, which the added thickness mostly repeats.", "note": "This is one small glass. Its step scatters from glass to glass by 0.6 to 1.2 V, depending on the layer, so only the mean of many is a prediction. A state's shares are as the DFT code divides it among the atoms, and another division would give other shares.", "zero_of_the_shifts": "The blank only adds HfO₂ to HfO₂, which should shift nothing, yet its vacuum step lies 0.26 ± 0.05 V from that of the stack with no layer, for an unknown cause. So the zero of these shifts is unsure by about that much, and those from the blank were mostly more negative than the measured ones.", "threshold_shift_of_all_cells_V": {"mean": -0.716, "standard_error": 0.068, "cells": 125, "mean_from_the_stack_with_no_layer": -0.455}, "r2SCAN": {"vacuum_step_hafnia_less_silica_eV": -0.209, "slab_gap_eV": 2.729, "highest_filled_state_shares": {"O": 0.94, "Si": 0.0, "Hf": 0.06, "Po": 0.0, "In": 0.0}, "lowest_empty_state_shares": {"O": 0.48, "Si": 0.03, "Hf": 0.02, "Po": 0.47, "In": 0.01}, "threshold_shift_V": -0.881, "largest_force_left_eV_per_angstrom": 0.566, "dopants": {"In": {"effective_coordination_number": 4.16, "oxygen_bond_angstrom": 2.075, "share_of_its_oxygens_on_Si": 0.0, "share_of_its_oxygens_on_Hf": 0.78}, "Po": {"effective_coordination_number": 3.66, "oxygen_bond_angstrom": 2.068, "share_of_its_oxygens_on_Si": 0.43, "share_of_its_oxygens_on_Hf": 0.48}}, "Si_O_Si_bridges": 40, "oxygens_on_one_Si": 16, "O_O_bonds": 0}, "structure_from_the_learned_potentials": {"cell_angstrom": [10.5, 10.5, 30.0], "elements": "O O O Si O O Si Si O O O O O O Si O O Si Si O O O Si O O Si Si Si Si O O O Si Si O O O O O O O O O Si O Si O O O O O O Si Si Si O Si O Si O Si O O Si O Si Si O O O O O O O Hf Hf O O O Hf O O O Hf O Hf Hf O O O O Hf O Hf O O Hf O Hf O Hf O O Hf O Hf O O O O O O Hf O O O O Hf Hf Hf O O O O O Hf O Hf O O O Hf Hf Hf O O Hf O Hf O O O O O O O O O Po Po Po Po O O O In In O O O O O O O O Po Po", "tags": "01010100010011000111100111110000001010000111001100110011100000001111001121211112211112222111111121111222212212222111221122211112121121122122112111111111111111111111111", "positions_angstrom": [[1.491, 1.993, 9.084], [7.835, 4.168, 20.735], [9.067, 2.102, 5.579], [6.122, 9.639, 11.043], [9.126, 8.83, 7.736], [1.974, 4.154, 10.502], [10.117, 4.784, 8.46], [3.852, 3.66, 6.748], [1.049, 8.034, 7.803], [5.549, 8.638, 9.927], [8.272, 7.332, 5.736], [5.706, 0.946, 8.306], [8.184, 6.585, 11.551], [0.409, 10.092, 9.234], [5.2, 6.271, 7.362], [8.322, 10.027, 5.541], [3.523, 3.583, 8.308], [0.996, 0.795, 10.096], [5.219, 1.564, 16.381], [3.669, 2.125, 16.135], [7.976, 8.257, 16.689], [2.605, 4.09, 5.835], [10.39, 8.672, 8.739], [2.244, 0.272, 11.04], [7.308, 7.045, 14.084], [9.972, 1.987, 12.462], [9.389, 0.904, 15.255], [7.028, 7.278, 12.534], [1.323, 4.971, 6.21], [8.034, 4.657, 5.932], [4.728, 7.453, 6.356], [4.507, 6.543, 8.81], [7.152, 0.854, 9.057], [3.943, 8.838, 6.652], [3.327, 7.69, 10.803], [4.949, 4.838, 6.658], [9.793, 5.015, 10.037], [9.481, 3.463, 7.756], [6.614, 1.457, 5.86], [8.233, 0.871, 7.838], [0.058, 4.29, 5.47], [7.267, 2.31, 9.789], [5.602, 2.168, 17.865], [4.163, 7.979, 9.45], [1.112, 4.947, 7.838], [1.286, 8.006, 6.19], [10.267, 1.278, 11.041], [3.75, 2.278, 10.581], [4.82, 10.1, 6.225], [6.773, 6.34, 7.623], [0.787, 2.853, 12.869], [10.069, 7.723, 10.03], [9.26, 3.594, 6.139], [5.319, 1.043, 6.715], [2.69, 3.042, 9.583], [7.367, 4.249, 16.703], [3.588, 1.045, 11.629], [9.29, 6.03, 7.821], [9.034, 8.709, 6.112], [0.013, 8.662, 5.462], [8.076, 6.075, 6.739], [2.578, 8.879, 5.802], [1.52, 6.485, 5.713], [8.101, 0.973, 6.215], [6.871, 8.896, 12.269], [3.948, 7.03, 12.195], [9.712, 6.428, 10.941], [0.292, 6.127, 12.094], [3.565, 8.89, 8.231], [4.25, 2.17, 6.319], [7.355, 10.306, 10.228], [9.838, 0.874, 13.638], [7.048, 5.403, 23.831], [3.559, 8.064, 13.387], [4.336, 5.64, 23.931], [2.916, 8.705, 20.054], [0.165, 4.146, 19.222], [5.326, 10.447, 16.398], [3.045, 6.987, 21.204], [4.453, 1.737, 23.971], [8.36, 0.288, 23.973], [5.442, 7.791, 16.766], [2.468, 9.593, 18.173], [9.797, 8.744, 20.319], [1.185, 9.855, 20.43], [7.118, 7.33, 23.145], [1.554, 3.596, 22.362], [5.414, 7.353, 24.364], [0.134, 3.52, 23.95], [9.344, 10.312, 19.146], [3.188, 7.035, 18.758], [1.963, 3.142, 18.909], [3.287, 5.627, 12.5], [0.58, 10.225, 17.952], [8.5, 1.367, 21.664], [2.626, 6.668, 16.169], [9.71, 9.11, 23.766], [0.402, 7.108, 20.71], [3.939, 5.558, 20.019], [3.111, 1.651, 19.725], [5.059, 1.651, 19.732], [8.177, 8.088, 24.538], [8.463, 6.213, 22.0], [9.326, 5.14, 23.525], [5.843, 1.986, 22.538], [3.059, 4.805, 16.285], [2.867, 2.146, 22.889], [5.046, 5.427, 22.116], [8.402, 7.444, 19.78], [2.482, 5.052, 23.368], [3.131, 0.029, 24.13], [8.635, 9.043, 22.056], [6.538, 3.908, 22.383], [5.556, 6.723, 12.061], [3.488, 9.673, 21.785], [2.502, 4.21, 20.655], [10.409, 6.8, 24.011], [4.326, 8.966, 23.6], [1.619, 4.679, 12.358], [3.477, 8.213, 17.072], [4.783, 3.687, 24.445], [5.644, 0.047, 24.091], [8.171, 3.327, 23.429], [6.11, 2.197, 15.186], [0.054, 8.281, 18.146], [9.411, 5.635, 20.253], [3.485, 4.432, 18.256], [9.537, 1.832, 23.308], [1.459, 3.518, 16.845], [0.358, 0.382, 23.918], [4.726, 9.032, 19.163], [6.973, 4.106, 18.772], [6.98, 0.147, 22.465], [9.706, 3.857, 17.241], [8.323, 2.67, 18.492], [3.029, 7.38, 23.826], [1.84, 0.25, 22.397], [8.576, 5.304, 18.451], [1.446, 6.857, 22.619], [5.951, 8.801, 22.198], [0.52, 1.886, 21.703], [0.113, 4.994, 21.939], [0.988, 8.826, 22.734], [5.433, 3.573, 20.214], [4.937, 0.125, 11.54], [6.31, 0.423, 20.524], [0.342, 7.79, 14.616], [8.714, 2.998, 12.363], [2.068, 2.086, 14.792], [6.502, 8.003, 18.68], [6.683, 9.023, 15.323], [1.721, 9.005, 13.919], [10.02, 5.394, 16.128], [2.416, 4.034, 14.369], [9.453, 2.432, 15.744], [9.875, 7.337, 16.447], [9.451, 1.765, 19.916], [2.654, 9.453, 15.592], [0.057, 0.056, 16.03], [3.315, 1.393, 13.19], [4.892, 4.833, 15.541], [5.859, 6.09, 19.193], [5.902, 3.284, 12.49], [7.982, 0.153, 15.325], [0.584, 1.666, 18.542], [6.621, 4.144, 14.864], [7.21, 3.773, 11.169]]}, "structure_after_r2SCAN": {"cell_angstrom": [10.5, 10.5, 30.0], "elements": "O O O Si O O Si Si O O O O O O Si O O Si Si O O O Si O O Si Si Si Si O O O Si Si O O O O O O O O O Si O Si O O O O O O Si Si Si O Si O Si O Si O O Si O Si Si O O O O O O O Hf Hf O O O Hf O O O Hf O Hf Hf O O O O Hf O Hf O O Hf O Hf O Hf O O Hf O Hf O O O O O O Hf O O O O Hf Hf Hf O O O O O Hf O Hf O O O Hf Hf Hf O O Hf O Hf O O O O O O O O O Po Po Po Po O O O In In O O O O O O O O Po Po", "tags": "01010100010011000111100111110000001010000111001100110011100000001111001121211112211112222111111121111222212212222111221122211112121121122122112111111111111111111111111", "positions_angstrom": [[1.491, 1.993, 9.084], [8.49, 4.197, 20.47], [9.067, 2.102, 5.579], [6.157, 9.627, 10.997], [9.126, 8.83, 7.736], [2.061, 4.171, 10.543], [10.117, 4.784, 8.46], [3.852, 3.66, 6.748], [1.049, 8.034, 7.803], [5.604, 8.626, 9.866], [8.272, 7.332, 5.736], [5.706, 0.946, 8.306], [8.165, 6.54, 11.398], [0.372, 10.094, 9.254], [5.2, 6.271, 7.362], [8.322, 10.027, 5.541], [3.523, 3.583, 8.308], [1.008, 0.791, 10.091], [5.442, 1.277, 16.054], [3.913, 1.896, 16.008], [8.655, 8.088, 16.484], [2.605, 4.09, 5.835], [10.39, 8.672, 8.739], [2.278, 0.232, 10.962], [7.434, 6.952, 13.922], [9.987, 2.03, 12.461], [9.624, 0.912, 15.226], [7.042, 7.228, 12.406], [1.323, 4.971, 6.21], [8.034, 4.657, 5.932], [4.728, 7.453, 6.356], [4.507, 6.543, 8.81], [7.152, 0.854, 9.057], [3.943, 8.838, 6.652], [3.354, 7.771, 10.793], [4.949, 4.838, 6.658], [9.815, 4.979, 10.029], [9.481, 3.463, 7.756], [6.614, 1.457, 5.86], [8.233, 0.871, 7.838], [0.058, 4.29, 5.47], [7.234, 2.308, 9.766], [6.018, 1.663, 17.512], [4.186, 7.992, 9.437], [1.112, 4.947, 7.838], [1.286, 8.006, 6.19], [10.315, 1.338, 11.036], [3.774, 2.25, 10.547], [4.82, 10.1, 6.225], [6.773, 6.34, 7.623], [0.739, 2.954, 12.887], [10.098, 7.691, 10.008], [9.26, 3.594, 6.139], [5.319, 1.043, 6.715], [2.704, 3.035, 9.592], [7.628, 4.213, 16.518], [3.613, 1.011, 11.584], [9.29, 6.03, 7.821], [9.034, 8.709, 6.112], [0.013, 8.662, 5.462], [8.076, 6.075, 6.739], [2.578, 8.879, 5.802], [1.52, 6.485, 5.713], [8.101, 0.973, 6.215], [6.907, 8.853, 12.208], [4.005, 7.166, 12.198], [9.734, 6.4, 10.913], [0.243, 6.08, 12.103], [3.565, 8.89, 8.231], [4.25, 2.17, 6.319], [7.4, 10.298, 10.208], [9.808, 0.854, 13.565], [7.746, 5.39, 23.564], [3.846, 8.339, 13.308], [5.034, 5.627, 23.664], [3.666, 8.774, 19.772], [0.813, 4.093, 18.997], [5.47, 10.138, 15.85], [3.722, 7.013, 20.895], [5.15, 1.724, 23.704], [9.058, 0.276, 23.706], [6.125, 7.772, 16.534], [3.181, 9.727, 17.985], [10.525, 8.766, 20.094], [1.876, 9.826, 20.17], [7.815, 7.318, 22.878], [2.252, 3.583, 22.095], [6.112, 7.34, 24.097], [0.832, 3.508, 23.683], [10.04, 10.263, 18.844], [4.004, 7.175, 18.439], [2.648, 3.092, 18.698], [3.178, 5.9, 12.629], [1.244, 10.19, 17.61], [9.207, 1.361, 21.4], [3.182, 6.919, 15.909], [10.408, 9.098, 23.499], [1.066, 7.078, 20.443], [4.568, 5.618, 19.692], [3.747, 1.634, 19.553], [5.718, 1.48, 19.439], [8.874, 8.076, 24.271], [9.161, 6.2, 21.733], [10.024, 5.127, 23.258], [6.541, 1.974, 22.271], [3.431, 5.026, 15.998], [3.564, 2.134, 22.622], [5.744, 5.414, 21.849], [9.087, 7.475, 19.508], [3.18, 5.04, 23.101], [3.829, 0.016, 23.863], [9.333, 9.031, 21.789], [7.236, 3.896, 22.116], [5.564, 6.694, 11.965], [4.211, 9.699, 21.505], [3.176, 4.227, 20.366], [11.107, 6.787, 23.744], [5.023, 8.954, 23.333], [1.66, 4.713, 12.397], [4.166, 8.497, 16.756], [5.481, 3.675, 24.178], [6.342, 0.035, 23.824], [8.869, 3.314, 23.162], [6.265, 2.058, 14.872], [0.817, 8.25, 17.923], [10.097, 5.632, 20.013], [3.96, 4.537, 17.92], [10.235, 1.819, 23.041], [1.974, 3.498, 16.625], [1.056, 0.37, 23.651], [5.463, 9.227, 18.843], [7.6, 4.17, 18.573], [7.678, 0.134, 22.198], [10.343, 3.852, 17.092], [8.907, 2.684, 18.234], [3.727, 7.368, 23.559], [2.537, 0.238, 22.13], [9.254, 5.33, 18.151], [2.144, 6.845, 22.352], [6.649, 8.788, 21.93], [1.224, 1.876, 21.419], [0.803, 4.973, 21.662], [1.686, 8.814, 22.467], [6.077, 3.456, 19.802], [4.984, 0.12, 11.466], [7.097, 0.399, 20.252], [0.709, 7.833, 14.379], [8.651, 2.96, 12.356], [2.211, 2.176, 14.872], [7.209, 8.041, 18.484], [7.304, 8.843, 15.156], [1.992, 9.205, 13.833], [10.754, 5.324, 15.867], [2.676, 4.021, 14.216], [9.947, 2.451, 15.591], [10.588, 7.257, 16.294], [10.079, 1.715, 19.616], [2.75, 9.652, 15.578], [0.386, 0.051, 15.8], [3.277, 1.282, 13.13], [5.198, 4.849, 15.218], [6.535, 6.108, 18.976], [5.914, 3.518, 12.368], [8.25, 0.223, 15.604], [1.233, 1.642, 18.217], [6.878, 3.968, 14.703], [7.282, 3.818, 11.083]]}, "run_times": ["melt and quench of 2 cells with the learned potential PET-MAD, 64 runs (167 atoms): 2,156 to 4,934 s each on 4 vCPUs (AMD EPYC, Intel Xeon).", "r²SCAN relaxation, 125 runs (167 atoms): 555 to 2,486 s each on 16 vCPUs (AMD EPYC, Intel Xeon).", "HSE06 single point, 4 runs (167 atoms): 668 to 1,699 s each on 16 vCPUs (AMD EPYC, Intel Xeon)."]}